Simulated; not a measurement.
{"formula": "Fe5Pt3", "space_group": "Cmmm", "property": "Bader charges", "method": {"name": "r²SCAN, with Bader's analysis of the density", "program": "our DFT code", "known_error": "In our tests on over 100 crystals, our DFT code's and VASP's mean charges of an element differed by 0.01 e in the median, and by about 0.3 e at most, in perchlorates, where our DFT code's match a calculation with all the electrons."}, "notes": ["Sites are numbered by element in the order of the structure's list, and are given only where an element's atoms differ by 0.05 e or more.", "A Bader charge is not an oxidation state: in a salt it's usually smaller, and in an alloy it also counts how the atoms share the space.", "Our own script averages the atoms' charges, and gives any maximum of the density on a bond between two like atoms of a non-metal or metalloid to those atoms.", "Electrons between the atoms, as in an electride, count as an atom's unless the density has a maximum there.", "The values leave out spin–orbit coupling.", "The remaining notes are on the crystal's structure and ground state.", "r²SCAN puts the magnetic metals Cr, Fe and Co too low in energy beside many of their compounds, so one that has been made can seem unstable, most of all where that element is among its competing phases.", "r²SCAN can give a metal moments that are too large, or that the real one lacks, and can choose the wrong order."], "structure": {"cell": {"a": 7.597, "b": 7.423, "c": 3.85}, "sites": [["Fe", "2a", 0, 0, 0], ["Fe", "4e", 0.25, 0.25, 0], ["Fe", "4h", 0.2601, 0, 0.5], ["Pt", "2b", 0.5, 0, 0], ["Pt", "4j", 0, 0.2362, 0.5]], "relaxed_in": "r²SCAN", "starting_structure": "a calculated one from the Alexandria database"}, "values": {"mean_charges_e": {"Fe": 0.59, "Pt": -0.98}, "charges_of_unlike_sites_e": {"Fe1": 0.5, "Fe2": 0.58, "Fe3": 0.64, "Pt1": -0.81, "Pt2": -1.06}, "mean_basin_volumes_Å3": {"Fe": 10.7, "Pt": 18.3}}, "ground_state": {"method": "r²SCAN", "program": "our DFT code", "energy_above_hull_meV_per_atom": 32, "magnetic_order": "ferromagnetic"}, "run_times": {"this_property": ["Our DFT code, r²SCAN single point with Bader charges (8 atoms, 800 k-points, spin-polarised): 32 s on 16 vCPUs (AMD EPYC)."]}}